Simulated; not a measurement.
{"formula": "RbAgPaTe3", "space_group": "P2_1/m", "property": "magnetic ground state among collinear orders", "method": {"name": "r²SCAN+rVV10", "program": "dft", "known_error": "On compounds of Ce, Yb and the actinides in our tests, it told rightly whether a magnet has a net moment or is an antiferromagnet in 29 of 41, and gave moments to 30 of 43 that have no magnetic order. Its competing phases and elements may have used any of our builds. Put on one zero, their energies agreed within 0.13 meV per atom in nine of ten, but about one magnetic run in fifty ended in another state."}, "notes": ["The moments are spins alone, and a site's is that within a sphere whose radius is about 0.4 of its atom's shortest bond.", "The values with spin–orbit coupling rest on a further run, with no atom moved and the spins started along c. All the others leave it out.", "Few compounds of Pa have been made, so a missing competing phase is likelier than usual.", "A partly filled 5f shell has several states in r²SCAN, and a calculation can end in one that is up to 0.1 eV per atom above the lowest, with another gap and another ranking of the magnetic orders.", "The moments on protactinium are the spins alone, without the orbital moment, which opposes the spin and is usually as large or larger. The real moments on protactinium, and their order, may be quite different, or they may vanish.", "The fillings of the 5f orbitals in these states weren't compared, so some of the difference between them may not be a coupling of the spins.", "With moments on an open 5f shell, the gap in r²SCAN+rVV10 was typically one to two thirds of HSE06's in our tests, both without spin–orbit coupling, which may narrow them.", "With spin–orbit coupling a gap in r²SCAN+rVV10 is usually too narrow, so it needn't be nearer the real one than the gap without."], "caution": "Some of these results are doubtful; see the notes after them.", "values": {"magnetic_order": "antiferromagnetic", "kind_of_order_is_decided_in_this_method": true, "net_moment_μB_per_formula_unit": 0.0, "site_moments_μB": {"Pa": [1.05, -1.05]}, "with_spin_orbit": {"sizes_of_spin_moments_μB": {"Pa": 0.95}}, "without_it_on_the_same_k_points": {"sizes_of_spin_moments_μB": {"Pa": 1.05}}, "list_of_orders": [{"order": "the ground state's order (spins opposed in all of the Pa–Pa pairs at 4.42 Å, half at 4.62 Å, half at 7.99 Å and half at 8.15 Å)", "energy_meV_per_magnetic_atom": -58}, {"order": "parallel spins", "energy_meV_per_magnetic_atom": 0}, {"order": "spins opposed in none of the Pa–Pa pairs at 4.42 Å, none at 4.62 Å, all at 7.99 Å and all at 8.15 Å", "energy_meV_per_magnetic_atom": 0.0}, {"order": "spins opposed in none of the Pa–Pa pairs at 4.42 Å, none at 4.62 Å, all at 7.99 Å and none at 8.15 Å", "energy_meV_per_magnetic_atom": 0.0}]}, "structure": {"cell": {"a": 9.603, "b": 4.515, "c": 10.45, "beta": 108.61}, "sites": [["Rb", "2e", 0.2854, 0.25, 0.2428], ["Ag", "2e", 0.4198, 0.25, 0.9107], ["Pa", "2e", 0.8119, 0.25, 0.3387], ["Te", "2e", 0.3947, 0.25, 0.6316], ["Te", "2e", 0.7368, 0.25, 0.0365], ["Te", "2e", 0.9595, 0.25, 0.6547]], "relaxed_in": "r²SCAN+rVV10", "starting_structure": "a calculated one, made by putting other elements into a structure from the Materials Project or the Crystallography Open Database and relaxing it with the learned potential PET-OMat"}, "ground_state": {"method": "r²SCAN+rVV10", "program": "dft", "energy_above_hull_meV_per_atom": 30}, "notes_on_the_results": {"notes": ["By their coarse meshes of k-points, the list's energies can be several meV off.", "The crystal's relaxation moved far from the starting structure.", "The crystal lies 30 meV per atom above another structure of this formula, one from OQMD in space group Cmcm.", "Spins are opposed in all of the Pa–Pa pairs at 4.52 Å and in half at 4.66 Å. The spins form alternating (012) layers, 3.3 Å apart.", "This is the lowest state found from 15 collinear starts. The list's distances and energies, per Pa, are from rougher runs with fewer k-points, on the structure relaxed from parallel spins. With the two compared states relaxed and with the full k-points, this state lies 76 meV per Pa below parallel spins. The list leaves out further states, from +0.3 up. In the list, the states at 0 and 0.0 are metals.", "The ground state's band edges weren't searched for again with spin–orbit coupling, so its gap with that may be too wide."]}}